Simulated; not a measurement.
{"material": "amorphous Si₅₄La₄₀B₆ oxide", "nominal_atomic_percent": {"B": 2.17, "La": 14.44, "O": 63.9, "Si": 19.49}, "how_its_cells_were_made": "The learned potential PET-MAD-S 1.6 cooled 6 melts of about 97 atoms (starting temperature 4200 to 4500 K) at 110 to 120 K/ps, with its pressure corrected to DFT's, to 45% of their starting temperature, and then to 300 K in a few ps. VASP, in r²SCAN+rVV10 without spin, then relaxed each glass's atoms and volume at 0 K. Springs kept the hot anions from pairing. So fast a quench leaves more disorder than a real glass has, and the composition may really crystallise or unmix.", "cell": "Number 5 of 6. One cell's values scatter about the glass's.", "atoms_in_the_cell": {"B": 2, "La": 14, "O": 62, "Si": 19}, "structure": {"method": "A learned potential's quench, last relaxed in r²SCAN+rVV10 by our DFT code.", "cubic_cell_side_angstrom": 11.159, "positions_angstrom": {"B": [[4.47, 9.48, 4.41], [7.44, 8.29, 2.5]], "La": [[2.83, 3.41, 1.15], [7.17, 5.06, 6.85], [2.76, 1.17, 4.91], [3.75, 5.73, 4.1], [10.18, 10.46, 4.41], [2.67, 8.74, 9.79], [5.32, 6.06, 11.03], [6.95, 3.98, 2.62], [0.71, 2.68, 8.07], [10.2, 9.01, 0.56], [10.5, 6.33, 9.08], [6.81, 0.23, 3.07], [9.9, 6.25, 3.8], [4.37, 1.5, 8.49]], "O": [[10.61, 8.66, 9.31], [7.31, 3.74, 8.77], [9.12, 6.91, 11.1], [3.19, 3.59, 8.28], [8.6, 4.43, 4.82], [7.18, 5.05, 0.47], [9.56, 9.55, 7.13], [1.62, 1.9, 10.15], [1.05, 7.27, 10.97], [8.96, 6.82, 7.18], [5.75, 4.34, 4.84], [9.04, 10.62, 9.65], [0.99, 10.31, 10.83], [5.1, 8.43, 10.74], [4.69, 2.13, 10.97], [8.54, 2.2, 3.42], [10.58, 10.89, 1.95], [0.84, 1.01, 3.58], [9.21, 8.29, 5.01], [2.36, 0.76, 7.32], [4.38, 2.36, 6.15], [1.54, 9.78, 2.76], [5.49, 10.88, 7.36], [1.32, 3.02, 5.87], [2.51, 3.44, 3.63], [7.16, 8.66, 6.97], [6.08, 8.66, 2.07], [11.08, 7.38, 2.13], [3.34, 4.95, 10.56], [9.79, 4.1, 8.01], [6.78, 0.96, 9.9], [3.62, 8.46, 3.91], [4.66, 4.9, 2.03], [8.19, 0.82, 7.67], [7.98, 0.04, 5.16], [4.4, 10.71, 3.9], [4.8, 6.26, 6.21], [6.91, 1.89, 1.31], [5.76, 10.88, 0.75], [4.68, 8.42, 7.8], [1.36, 5.53, 4.67], [5.52, 2.05, 3.75], [7.67, 7.04, 2.89], [5.36, 9.09, 5.34], [9.22, 4.97, 1.96], [6.96, 2.42, 6.04], [5.8, 6.11, 8.61], [1.89, 9.24, 7.78], [0.95, 10.55, 5.67], [8.32, 9.36, 2.43], [1.25, 5.06, 1.45], [9.57, 2.03, 5.78], [10.85, 3.65, 3.95], [3.67, 9.49, 1.37], [9.23, 2.07, 9.69], [2.04, 0.84, 1.26], [1.13, 4.9, 8.99], [2.5, 7.27, 2.06], [0.06, 11.14, 8.16], [3.31, 11.02, 10.04], [3.21, 6.41, 8.45], [9.41, 4.51, 10.46]], "Si": [[2.75, 4.91, 9.05], [8.26, 0.84, 9.26], [8.13, 1.29, 6.15], [10.14, 9.98, 8.57], [5.69, 9.38, 6.91], [5.99, 1.28, 0.16], [5.58, 2.76, 5.19], [0.95, 0.13, 2.26], [5.21, 9.36, 0.87], [1.21, 3.93, 4.54], [1.97, 0.45, 10.76], [1.37, 10.62, 7.22], [8.68, 8.29, 6.54], [4.64, 6.78, 7.7], [8.76, 5.44, 0.51], [1.14, 6.63, 1.31], [9.42, 3.06, 4.45], [8.83, 3.6, 9.22], [2.79, 8.8, 2.54]]}}, "density": {"method": "The volume that VASP's r²SCAN+rVV10 gave after the learned potential's quench.", "known_error": "It was 4% from the measured density (root mean square) in 45 oxide glasses and dense films.", "g_per_cm3": 4.17}, "thermal_conductivity": {"method": "Calculated by the harmonic theory of Allen and Feldman, in r²SCAN+rVV10 without spin, by our plane-wave PAW DFT code. That relaxed the cell's atoms again at its volume, to 0.003 eV/Å, and found its force constants by perturbation theory, at 500 eV and Γ. They were interpolated to 4×4×4 wavevectors, with the long-ranged forces of the Born charges. A mode's diffusivity sums its couplings to the others by the heat flux, and we gave that sum's delta function a Gaussian's standard deviation of 1.3 meV, which is four spacings of the lower half of the modes. The modes have Bose–Einstein statistics, and the structure is frozen at every temperature. Anharmonicity, the long free paths of sound waves, any electrons' heat and a film's interfaces are left out.", "known_error": "It usually reads low, and it failed its check on films. For about 55 bulk oxide glasses at room temperature, it gave a median 0.8 of the measured value, and 0.65 to 1.1 for eight in ten. About a quarter of those were measured as diffusivities, which we multiplied by our own heat capacities. For 19 oxide and nitride films the median was 0.8 too, but that range was 0.5 to 1.6, and it predicted the changes between one laboratory's films no better than assuming none. In–Zn and In–Ga–Zn oxides read 0.45 to 0.75, and no oxide of Hf or Zr could be checked. Other temperatures are nearly unchecked, and the cold values can be much lower still, as Si₃N₄'s was at 100 K.", "at_300_k_w_per_m_k": 0.592, "along_x_y_and_z_at_300_k_w_per_m_k": [0.58, 0.577, 0.619], "by_temperature_w_per_m_k": {"100 K": 0.335, "150 K": 0.438, "200 K": 0.507, "250 K": 0.556, "300 K": 0.592, "400 K": 0.641, "500 K": 0.672, "600 K": 0.692}}, "dielectric_response": {"method": "Perturbation theory in r²SCAN+rVV10 by our DFT code, on a shifted 2×2×2 mesh, with the ions' part from the harmonic modes at Γ. One soft mode can dominate that part in a cell.", "known_error": "These weren't themselves checked against measurements. In 356 oxide cells both constants were a median 2% above those of a method in VASP, whose static constant erred by about 25% against measured oxides. That one was 1.6 to 1.8 times too high for five of nine films with much La or Zr, and only 0.4 to 0.6 of the four highest measured constants, those of Nb₂O₅, SrTa₂O₆, LaLuO₃ and a bismuth borate.", "electronic_dielectric_constant": 3.04, "static_dielectric_constant": 11.9, "mean_born_charges_e": {"B": 2.17, "La": 3.98, "O": -1.95, "Si": 3.22}}, "run_times": ["r²SCAN+rVV10 relaxation, perturbation theory with a field and Allen–Feldman sums in our DFT code (97 atoms): 464 s on 16 vCPUs (AMD EPYC)."]}